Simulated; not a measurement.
{"title": "Diffusion of Mn through hexagonal MoC, by C vacancies", "series": ["Guests in hexagonal MoC, on the C site", "Mn in conducting carbides, on a non-metal's site"], "method": "Plane-wave PAW DFT in our DFT code, in a neutral periodic cell of the ideal crystal, of fixed size, at 0 K, with no zero-point energy or spin–orbit coupling. The learned potential PET-OMat-S 1.0 proposed starting structures, and gives none of the values. r²SCAN relaxed them with quicker settings: a 2×2×2 k-mesh, a smearing of 0.2 eV, coarser grids, larger cores for a host's late metals, and plane waves that fade out around 390 eV. r²SCAN's energies are single points at those structures, on a 6×6×6 mesh (interpolated from a coarser one) with that cutoff at 510 eV and a search for lower electronic and magnetic states, and are extrapolated from a smearing of 0.1 eV to none. PBEsol, RPBE and optB86b-vdW gave single points on the coarse mesh, with spin only where r²SCAN has moments and with those structures stretched to each one's own lattice, and take r²SCAN's correction for the mesh.", "search": "The potential found 23 forms and tried 139 paths between them. r²SCAN then made 32 relaxations, screened the saddles that could matter by single points, and made 32 climbing-image elastic bands, from bent starts. No saddle's vibrations were calculated. The search allows one vacancy, within 5.1 Å of the guest, and at most one host atom on a wrong site, so it leaves out clusters of vacancies. This is diffusion through the perfect lattice, while in a real film grain boundaries are often much faster.", "definitions": "The migration barrier is the highest saddle of the lowest path found on which the guest can travel without end, over the defect's lowest form. The pair has to travel as a whole, so the vacancy must also get round the guest, or leave it and come back. A binding energy is positive where the two attract. The activation energies are the highest saddle over the lone guest on its site, with and without the cost of making the vacancy, and hold at low temperature while few guests are paired. But where a vacancy costs less than the binding energy, most guests on these sites are paired in equilibrium, so the one with equilibrium vacancies counts from the pair, and equals the migration barrier. Clusters aren't allowed for. A guest that prefers another sort of site has to pay that difference too. A removed host atom goes to a reservoir at either of two limits. Each is where the host meets that pure element (body-centred cubic Mo; diamond) or, if that comes first, where the other element's vacancies cost nothing. Each method has its own limits, which are named as in r²SCAN. These are outer bounds, which ignore antisites, the host's other compounds and any that the guest would form. A relaxation volume is by how much the defect would swell the crystal at a fixed shape (which the bulk modulus also assumes), and directions are on the conventional cell's three axes.", "known_errors": "Against measurements, the main method's activation energies with equilibrium vacancies, taken at a pure element's chemical potential or midway between the two and not at these records' narrower limits, were 51% off on average (2.25 eV, and at worst 101% too high, for Mo in MoSi₂) for 10 cases in TiC, ZrC, NbC, NiAl, MoSi₂, TiSi₂, CoSi₂ and TiN, and 9 were too high. That misses our mark for the values. The other functionals erred alike. The cell's size and the search's limits explain a part. The rest, which wasn't tested, is probably that real samples are off stoichiometry, and diffuse by clusters of defects or along boundaries. So diffusion in a real film may be many decades faster. The barrier wasn't checked apart from the other terms. In tests, a final mesh 1.6 times as dense moved 9 barriers by 0.01 eV on average (0.4% of their size, and 0.03 eV at most), and 21 vacancies' formation energies by 0.03 eV on average (1.4% of their size, and 0.13 eV at most). Cells of twice the size moved 14 barriers by 0.09 eV on average (3.0% of their size, and 0.39 eV at most), and 12 vacancies' formation energies by 0.07 eV on average (2.3% of their size, and 0.29 eV at most). VASP in our DFT code's place moved 7 barriers by 0.01 eV on average (0.3% of their size, and 0.02 eV at most), and 4 vacancies' formation energies by 0.01 eV on average (0.3% of their size, and 0.02 eV at most). The search can miss a lower path or form. Of 53 routes that a test searched again, twice as hard and with other potentials, 4 ended with a saddle or a resting form over 0.1 eV lower, and 2 with one that much higher, by up to 23% of the barrier. Binding energies are less sure in proportion. The denser mesh moved 7 of them by 0.03 eV on average (9% of their size, and 0.06 eV at most), and the larger cells moved 10 by 0.04 eV (10%, and 0.14 eV at most).", "host": {"name": "hexagonal MoC", "structure": "WC type", "space_group": "P-6m2 (187)", "r²SCAN lattice constants, Å": [2.912, 2.912, 2.817], "r²SCAN bulk modulus, GPa": 365, "supercell": "128 sites, at least 11.27 Å from their images", "formation energy, eV per atom": {"r²SCAN": -0.21, "PBEsol": -0.22, "RPBE": -0.18, "optB86b-vdW": -0.22}, "r²SCAN mean Bader charges, e": {"Mo": 1.34, "C": -1.34}, "r²SCAN chemical potentials, in eV from the pure elements'": {"Mo-rich": {"Mo": 0.0, "C": -0.43}, "C-rich": {"Mo": -0.43, "C": 0.0}}}, "values": {"migration barrier, eV": {"r²SCAN": 2.65, "PBEsol": 2.42, "RPBE": 2.32, "optB86b-vdW": 2.43}, "vacancy's formation energy, eV": {"against pure C": {"r²SCAN": 2.1, "PBEsol": 2.12, "RPBE": 1.87, "optB86b-vdW": 2.12}, "Mo-rich": {"r²SCAN": 1.68, "PBEsol": 1.67, "RPBE": 1.5, "optB86b-vdW": 1.67}, "C-rich": {"r²SCAN": 2.1, "PBEsol": 2.12, "RPBE": 1.87, "optB86b-vdW": 2.12}}, "activation energy with equilibrium vacancies, eV": {"Mo-rich": {"r²SCAN": 4.07, "PBEsol": 3.81, "RPBE": 3.57, "optB86b-vdW": 3.81}, "C-rich": {"r²SCAN": 4.5, "PBEsol": 4.26, "RPBE": 3.94, "optB86b-vdW": 4.26}}, "binding energy of the lowest pair, eV": {"r²SCAN": 0.25, "PBEsol": 0.28, "RPBE": 0.26, "optB86b-vdW": 0.29}, "activation energy at a fixed concentration of vacancies, eV": {"r²SCAN": 2.39, "PBEsol": 2.14, "RPBE": 2.06, "optB86b-vdW": 2.15}, "the path's highest hop that moves the guest": {"in which": "the guest moves 1.09 Å", "its top over the lowest pair, eV": {"r²SCAN": 1.51, "PBEsol": 1.87, "RPBE": 1.64, "optB86b-vdW": 1.77}}, "directions": "That barrier is for travel within the (0 0 1) plane or any equivalent. A vacancy that goes further than 5.1 Å from the guest wasn't tried, and might open more directions at that barrier.", "migration barrier in all three dimensions (an upper bound), eV": {"r²SCAN": 4.37, "PBEsol": 4.53, "RPBE": 4.07, "optB86b-vdW": 4.39}, "agreement": "r²SCAN, PBEsol, RPBE and optB86b-vdW put the migration barrier from 2.32 to 2.65 eV, a spread of 12% of r²SCAN's value."}, "rates": {"about": "Each is log₁₀ of a rate in s⁻¹, as ν exp(−E/kT) with that functional's energy. ν is 11 THz, the frequency in a sine-shaped well of the limiting hop's r²SCAN height, length and mass. That leaves out the entropy and the number of equivalent hops, which can add two or more decades, and an error of 0.1 eV is 0.75 decades at 400 °C.", "one pair's passages over the highest saddle": {"100 °C": {"r²SCAN": -22.7, "PBEsol": -19.7, "RPBE": -18.3, "optB86b-vdW": -19.8}, "400 °C": {"r²SCAN": -6.8, "PBEsol": -5.1, "RPBE": -4.3, "optB86b-vdW": -5.2}, "800 °C": {"r²SCAN": 0.6, "PBEsol": 1.7, "RPBE": 2.2, "optB86b-vdW": 1.6}}}, "the lowest form, in r²SCAN": {"form": "The guest lies off the sites, 1.03 Å from the nearest. Empty sites: C (1.0 Å from the guest), C (4.1 Å from the guest).", "guest's nearest atoms' distances, Å": {"C": [2.07, 2.12], "Mo": [2.2, 2.21, 2.22, 2.27]}, "guest's Bader charge, e": -0.1, "guest's Bader volume, Å³": 10.6, "guest's moment, μB": 0.0, "relaxation volume, Å³": 7.5, "atoms around the guest (x y z from it, Å)": "C -0.59 -1.99 0.05; C -2.04 0.55 0.06; Mo 1.02 -1.30 -1.46; Mo -0.67 1.53 -1.45; Mo 0.95 -1.25 1.57; Mo -0.65 1.51 1.57; Mo -2.05 -1.14 -1.35; Mo -2.05 -1.13 1.48; C 0.88 0.53 -2.77; Mo 2.28 1.36 -1.35; Mo 2.28 1.37 1.49; C 0.87 0.56 2.90; C 2.36 -2.03 0.08; C -0.61 3.11 0.07; C -0.57 -1.99 -2.78"}, "the highest saddle, in r²SCAN": {"on a hop in which": "an atom of C moves 2.85 Å", "that atom's nearest atoms' distances, Å": {"C": [1.92], "Mo": [2.08, 2.08, 2.14, 2.14]}, "guest's nearest atoms' distances, Å": {"C": [2.1, 2.71], "Mo": [2.21, 2.21, 2.23, 2.23]}, "guest's Bader charge, e": -0.23, "guest's Bader volume, Å³": 11.3, "guest's moment, μB": 0.0, "relaxation volume, Å³": 9.7, "atoms around the guest (x y z from it, Å)": "C -2.03 0.51 0.00; Mo 0.97 -1.24 -1.55; Mo 0.97 -1.24 1.55; Mo -0.66 1.52 -1.50; Mo -0.66 1.52 1.50; C 0.53 -2.65 0.00; Mo -2.08 -1.12 -1.42; Mo -2.08 -1.12 1.42; C 0.87 0.57 2.84; C 0.87 0.57 -2.84; Mo 2.29 1.37 -1.42; Mo 2.29 1.37 1.42; C 2.34 -2.02 0.00; C -0.62 3.11 0.00"}, "path": {"about": "Energies here are r²SCAN's with the quicker settings, over form A, which is the lowest with the final ones. These hops can be repeated without end, and each round advances the guest by 2.52 Å along [2 1 0] on average.", "forms": {"A": {"energy, eV": 0.0, "form": "The guest lies off the sites, 1.03 Å from the nearest. Empty sites: C (1.0 Å from the guest), C (4.1 Å from the guest)."}, "B": {"energy, eV": 0.05, "form": "The guest lies off the sites, 1.0 Å from the nearest. Empty sites: C (1.0 Å from the guest), C (3.0 Å from the guest)."}, "C": {"energy, eV": 0.15, "form": "The guest lies off the sites, 1.07 Å from the nearest. Empty sites: C (1.1 Å from the guest), C (2.0 Å from the guest)."}, "D": {"energy, eV": 0.27, "form": "The guest lies off the sites, 1.04 Å from the nearest. Empty sites: C (1.0 Å from the guest), C (4.6 Å from the guest)."}, "E": {"energy, eV": 1.38, "form": "The guest is on a site of C, 0.36 Å from its centre. Empty site: C (5.0 Å from the guest)."}, "F": {"energy, eV": 0.34, "form": "The guest lies off the sites, 1.03 Å from the nearest. Empty sites: C (1.0 Å from the guest), C (3.8 Å from the guest)."}}, "hops": [{"from": "B", "to": "C", "in which": "the guest moves 1.74 Å", "top, eV": 1.19}, {"from": "C", "to": "D", "in which": "an atom of C moves 2.85 Å", "top, eV": 2.62}, {"from": "D", "to": "E", "in which": "the guest moves 1.09 Å", "top, eV": 1.51}, {"from": "E", "to": "D", "in which": "the guest moves 1.09 Å", "top, eV": 1.51}, {"from": "D", "to": "C", "in which": "an atom of C moves 2.85 Å", "top, eV": 2.62}, {"from": "C", "to": "C", "in which": "the guest moves 0.99 Å", "top, eV": 0.31}, {"from": "C", "to": "F", "in which": "the guest moves 1.84 Å", "top, eV": 1.42}, {"from": "F", "to": "B", "in which": "an atom of C moves 2.8 Å", "top, eV": 2.04}]}, "run_times": ["r²SCAN relaxation of the perfect supercell, in our DFT code (128 atoms): 54 s on 16 vCPUs (AMD EPYC).", "r²SCAN single points at the full cutoff, on the fine mesh with a search for lower electronic states, and on the coarse mesh, in our DFT code, 2 runs (127 to 128 atoms): 679 to 853 s each on 16 vCPUs (AMD EPYC).", "single points in PBEsol, RPBE, optB86b-vdW, in our DFT code, 2 runs (127 to 128 atoms): 182 to 249 s each on 8 vCPUs (AMD EPYC).", "relaxations of a reference crystal or molecule in each functional, in our DFT code, 8 runs (1 to 8 atoms): 5 to 45 s each on 8 vCPUs (AMD EPYC).", "a search for forms and paths with the learned potential PET-OMat-S 1.0, which only proposes structures (127 atoms): 1,219 s on 8 vCPUs (Intel Xeon).", "a stretch of the search for the lowest path, which is many r²SCAN relaxations and elastic bands, in our DFT code (127 atoms): 2,153 s on one H100.", "r²SCAN single points at the full cutoff, on the fine mesh with a search for lower electronic states, and on the coarse mesh, in our DFT code, 6 runs (127 to 128 atoms): 27 to 68 s each on one H100.", "single points in PBEsol, RPBE, optB86b-vdW, in our DFT code, 2 runs (127 to 128 atoms): 14 to 52 s each on one H100.", "a search for single sites' forms with the learned potential PET-OMat-S 1.0, which only proposes structures, 2 runs (127 to 128 atoms): 171 to 516 s each on 4 vCPUs (AMD EPYC).", "r²SCAN relaxations of one site, in our DFT code, 2 runs (127 to 128 atoms): 56 to 1,330 s each on 8 vCPUs (AMD EPYC, Intel Xeon)."]}